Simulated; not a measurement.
{"title": "Selective deposition: binding and first reactions of HfCp(NMe₂)₃ [(cyclopentadienyl)tris(dimethylamido)hafnium] on bare Mo(110)", "notation": "A star marks what is bound to the surface. Cp is cyclopentadienyl and NMe₂ is dimethylamido.", "series": [{"series": "Selective deposition: HfCp(NMe₂)₃ [(cyclopentadienyl)tris(dimethylamido)hafnium] on each surface", "what_changes": "the surface"}, {"series": "Selective deposition: each precursor on bare Mo(110)", "what_changes": "the precursor"}], "method": {"slab": "The slab was cut from the bulk crystal, with 4 atomic layers. The lowest 2 are held at the bulk's places. For this record DFT relaxed all but the 32 held atoms of the slab's 64 (Mo₆₄), in a periodic cell of 10.89 by 10.89 Å at 109° (1.12 nm²) that is 27.5 Å high.", "dft": "Plane-wave PAW DFT, with a cutoff of 510 eV (around which the plane waves fade out), a 3×3 mesh of k-points centred on Γ, Gaussian smearing of 0.2 eV and a dipole correction. Each gas is one molecule in a box, at the same cutoff. Structures were converged on r²SCAN+rVV10's own forces, to 0.03 eV/Å unless a doubt says otherwise, by our optimiser, in which a learned potential only chooses the next point. Each energy is then a single point with a search for lower electronic states, magnetic ones included. The values in optB88-vdW, rev-vdW-DF2 and RPBE are such single points on r²SCAN+rVV10's structures, and not those methods' own minima or saddles. RPBE has no dispersion term, so can put a state that dispersion binds, as it does a large adsorbed molecule, far too high.", "search_for_poses": "Poses of the whole molecule were proposed by the learned potential PET-MAD-S 1.6.0 and another learned potential, from 240 starts and by brief heating. DFT relaxed 6 of the lowest. The bound state is the lowest that stayed whole, of those and of the reactions' own starts, and a lower one may exist.", "search_for_reactions": "The sorts of reaction were chosen by rule, from the molecule's groups and the face's sites. Each was searched with the potential PET-MAD (PET-MAD-S 1.6, learned from r²SCAN without spin), with D3(BJ) added, from many docked starts at a few sites of each kind and from the lowest poses, by climbing from half-made bonds and by driving them. DFT followed the likeliest paths of the likeliest sorts, going by their tops and by how firmly their products are held. A product is its own path's, and a lower one may lie at another site. A saddle has a negative curvature in DFT, and was followed down on both sides. No barrier was searched for between the gas, the bound state and a path's own start. A lower path, or another reaction altogether, may exist.", "warnings": "The optimiser's points go through the program's interface for dynamics, which can warn of a trajectory's energy whenever the search jumps to an unrelated structure. A real change of electronic state at a given structure shows against its single point, and is then listed as a doubt.", "states": "All of these are r²SCAN+rVV10's, unless a key names another method. An atom's number is its place in the cell, and a bonded neighbour is any atom within about 1.3 times the sum of the covalent radii, which at a saddle can be a mere contact. Energies count from the surface before the step, with any arriving gas far away. An imaginary wavenumber is from DFT's curvature along a direction that the optimiser's model gave, so its size is a lower limit. Where a molecule has no bound empty level, its LUMO is a state of its box. A d band's centre is taken from 10 eV below the Fermi level to 5 eV above. The dipole is the whole cell's, and is positive where its positive end is on top. Lists of vibrations hold the other atoms still, and so can give a smaller imaginary one. Positions are those of the molecule and the atoms that hold it, with the vacuum along +z."}, "known_errors": ["This method's transition states missed our check against measurements: r²SCAN+rVV10 put 18 of 19, mostly of small molecules on silicon and metals, lower against the gas than experiments do, and was off by 0.38 eV on average (76% of their mean size, or 3.7 decades in a rate at 250 °C), and rev-vdW-DF2 by 0.30 eV (59%). A second check judged r²SCAN+rVV10's mean errors by pass marks that we fixed beforehand. Its measurements are mostly of small molecules, and its desorptions mostly of weakly bound ones, near 200 K. The 55 free-energy barriers to desorption from metals were 22% off, mostly too high, which passes, but is no better than guessing one value for all (rev-vdW-DF2 was 30% off, mostly too low, and misses). Without Au and Ag r²SCAN+rVV10's error is 32%, which would miss. The 31 on bare oxides and graphite were 18% off, which passes (rev-vdW-DF2 was 29% off, and misses). The 20 prefactors of desorption were 1.5 decades off, mostly too high, which only just passes, but is no better than guessing one value for all. The 16 free-energy barriers to a first reaction on metals were 26% off, mostly too low, which misses (rev-vdW-DF2 was 26% off, mostly too low, and misses). The 14 free-energy barriers to a layer's decomposition on metals were 51% off, mostly too high, which misses, and is no better than guessing one value for all (rev-vdW-DF2 was 50% off, and misses). The worst was four times too high, in a perfect layer that left its fragments no free site, and 3 more layers gave no value. The 10 chances that a precursor reacts at a collision were 4.2 decades off, too high in 8, which misses, and is no better than guessing one value for all (rev-vdW-DF2 was 4.0 decades off, too high in 8, and misses). About half of those references are our estimates from the dose that saturates a face, whereas the calculation is for its best site. The 12 chances that H₂ or CH₄ reacts at a collision with a metal were 1.6 decades off, too high in 12, which passes (rev-vdW-DF2 was 1.0 decades off, too high in 10, and passes). The 43 full layers' densities were 27% off, which misses. On metals the outcome was right for 42 of 43 molecules that react on heating, and 18 of 27 that leave whole, which misses. Another 5 of its slowest cases hadn't ended. No rate was checked for a precursor of Mo, Ru or Hf, on a native oxide, or for any precursor on a layer.", "In r²SCAN+rVV10, 39 bound states moved by 0.02 eV on average (1% of the binding), and by 0.2 eV at most. The tops of 34 fastest reactions moved by 0.11 eV (11% of the barrier): four were lower by 0.1 to 0.5 eV, and three were higher, the worst by 0.8 and 1.2 eV. Once a slower reaction's top fell by 0.5 eV, which made it the fastest. Both searches share their potentials and their rules for sites, so they can miss the same path.", "Outside the rates, energies are electronic ones, extrapolated to no smearing, with no zero-point, thermal or entropy terms and no spin–orbit coupling. They hold for this slab and coverage, and the slab's size wasn't varied for this case.", "The face is one ideal slab, without steps, defects or impurities other than any that its description names, and it carries one such molecule in each cell.", "These are calculated steps on ideal slabs, and no forecast of whether or where a film grows, even where the methods agree. A rule that we built on such steps called 22 of 50 published cases of selective deposition rightly (44%), where always saying “no selectivity” gets 25."], "binding": {"value": {"quantity": "adsorption energy, which is negative where it binds. With its sign turned it's the barrier to desorption, if none lies in the way of adsorption", "eV": {"r²SCAN+rVV10": -3.32, "optB88-vdW": -2.88, "rev-vdW-DF2": -2.89, "RPBE": 0.36}, "agreement": "The slab's 3 methods with dispersion agree on the sign, and span 0.44 eV, or 13% of r²SCAN+rVV10's value. RPBE, without dispersion, has the opposite sign to r²SCAN+rVV10."}, "relaxed_poses_above_the_lowest_in_r²SCAN+rVV10_eV": "0.00, 0.59, 0.69, 0.69, 0.76, 0.89. These are the relaxations' own energies, before any search for a lower magnetic state.", "held_by": "3 bonds between its Hf and the face's Mo and 3 bonds between its N and the face's Mo", "shortest_distances_Å": {"its Hf to the face's Mo": 3.03, "its N to the face's Mo": 2.26}, "its_most_stretched_bond": "Hf–N, by 8%", "states": {"the surface alone": {"bonded_neighbours_Å": {"Mo49": "10 Mo at 2.65 to 3.15"}, "bader_charges_e": {"Mo49": -0.07}, "work_function_eV": 4.74, "d_band_centres_from_the_fermi_level_eV": {"Mo49": -0.34}, "dipole_e_Å": 0.08}, "the free molecule": {"bonded_neighbours_Å": {"Hf65": "N95 2.04, N77 2.04, N86 2.05, C69 2.51, C68 2.53, C70 2.54, C66 2.56, C67 2.56", "N86": "C85 1.45, C87 1.45, Hf65 2.05"}, "bader_charges_e": {"Hf65": 2.35, "N86": -1.26}, "homo_lumo_gap_eV": {"r²SCAN+rVV10": 3.83}}, "the bound molecule": {"bonded_neighbours_Å": {"Mo49": "N86 2.26, 10 Mo at 2.65 to 3.23, Hf65 3.03", "Hf65": "N86 2.20, N95 2.20, N77 2.21, C70 2.60, C66 2.61, C69 2.62, C67 2.62, C68 2.65, Mo49 3.03, Mo61 3.17, Mo50 3.17", "N86": "C85 1.46, C87 1.46, Hf65 2.20, Mo49 2.26"}, "bader_charges_e": {"Mo49": 0.08, "Hf65": 2.12, "N86": -1.23, "sum over the atoms from the gas": -0.51}, "work_function_eV": 3.03, "dipole_e_Å": 1.11}}, "vibrations": {"method": "r²SCAN+rVV10, harmonic, with imaginary wavenumbers written as negative", "moving_atoms": "C11H23HfN3", "zero_point_energy_less_the_reactants_eV": 0.01, "wavenumbers_per_cm": [3251, 3244, 3237, 3224, 3222, 3084, 3082, 3071, 3068, 3068, 3057, 2973, 2970, 2967, 2965, 2961, 2959, 2861, 2860, 2731, 2728, 2590, 2582, 1537, 1529, 1491, 1488, 1480, 1473, 1470, 1469, 1445, 1443, 1434, 1427, 1426, 1411, 1406, 1405, 1403, 1401, 1392, 1374, 1367, 1347, 1285, 1213, 1209, 1208, 1163, 1124, 1122, 1121, 1111, 1107, 1100, 1093, 1079, 1067, 1066, 1056, 1048, 1029, 1021, 1019, 1005, 925, 920, 913, 911, 908, 861, 861, 820, 812, 798, 616, 614, 508, 504, 500, 470, 457, 455, 401, 390, 382, 375, 369, 357, 284, 278, 272, 263, 253, 248, 242, 240, 233, 221, 208, 201, 190, 176, 164, 141, 136, 121, 97, 94, 61, 50, 49, 37]}, "positions_Å": "Mo49 3.58 5.17 12.77; Mo50 2.76 7.69 12.80; Mo52 4.55 2.54 12.57; Mo53 6.38 5.13 12.57; Mo61 0.93 5.10 12.80; Hf65 2.43 5.98 15.45; C66 1.37 5.86 17.83; C67 2.22 4.73 17.74; C68 3.55 5.20 17.72; C69 3.53 6.60 17.74; C70 2.18 7.01 17.83; H71 0.30 5.84 17.93; H72 1.92 3.69 17.74; H73 4.43 4.58 17.71; H74 4.40 7.24 17.75; H75 1.82 8.02 17.93; C76 -0.75 5.81 15.41; N77 0.46 5.07 15.04; C78 0.25 3.71 15.55; H79 -1.64 5.41 14.87; H80 -0.99 5.69 16.47; H81 -0.68 6.87 15.16; H82 1.10 3.06 15.35; H83 0.04 3.71 16.63; H84 -0.63 3.25 15.05; C85 4.15 3.33 15.26; N86 4.18 4.75 14.92; C87 5.50 5.25 15.26; H88 3.18 2.89 15.08; H89 4.94 2.77 14.68; H90 4.44 3.15 16.30; H91 6.30 4.70 14.68; H92 5.60 6.32 15.08; H93 5.78 5.04 16.30; C94 3.84 8.80 15.55; N95 2.63 8.14 15.04; C96 1.53 9.03 15.41; H97 3.77 9.00 16.63; H98 4.74 8.22 15.35; H99 3.98 9.78 15.05; H100 0.55 8.61 15.16; H101 1.61 10.01 14.87; H102 1.56 9.30 16.47"}, "reactions": [{"sort": "scission of one of its C–H bonds", "equation": "HfCp(NMe₂)₃ → C₁₁H₂₂HfN₃* + H*, by C–H scission", "reacting_bonds": {"where_the_path's_search_began": "at a C bonded to three H and one N, over one Mo atom", "bonds_to_break": ["C87–H91"], "pairs_that_the_search_drew_together": ["H91–Mo53", "C87–Mo53"]}, "outcome": "One saddle was found on the path.", "doubts": ["Some of these results are doubtful; see the notes after them."], "values": [{"quantity": "barrier, from the bound molecule to the highest saddle", "eV": {"r²SCAN+rVV10": 0.43, "optB88-vdW": 0.45, "rev-vdW-DF2": 0.39, "RPBE": 0.47}, "agreement": "The slab's 3 methods with dispersion span 0.06 eV, or 14% of r²SCAN+rVV10's value."}, {"quantity": "energy of the highest saddle, from the reactants apart", "eV": {"r²SCAN+rVV10": -2.88, "optB88-vdW": -2.43, "rev-vdW-DF2": -2.5, "RPBE": 0.84}, "agreement": "The slab's 3 methods with dispersion agree on the sign, and span 0.45 eV, or 16% of r²SCAN+rVV10's value. RPBE, without dispersion, has the opposite sign to r²SCAN+rVV10."}, {"quantity": "reaction energy with all the products on the surface, from the reactants apart", "eV": {"r²SCAN+rVV10": -4.06, "optB88-vdW": -3.49, "rev-vdW-DF2": -3.57, "RPBE": -0.16}, "agreement": "The slab's 3 methods with dispersion agree on the sign, and span 0.57 eV, or 14% of r²SCAN+rVV10's value. RPBE, without dispersion, has the same sign as r²SCAN+rVV10."}], "states": [{"state": "the path's start", "is": "a minimum", "energy_eV": -3.32, "lengths_Å": {"C87–H91": 1.13, "H91–Mo53": 2.16, "C87–Mo53": 2.83}, "bonded_neighbours_Å": {"Mo53": "H91 2.16, 10 Mo at 2.63 to 3.18", "C87": "H92 1.09, H93 1.10, H91 1.13, N86 1.46", "H91": "C87 1.13, Mo53 2.16"}, "bader_charges_e": {"Mo53": -0.01, "C87": 0.31, "H91": -0.05, "sum over the atoms from the gas": -0.5}, "work_function_eV": 3.03, "dipole_e_Å": 1.11, "other_bonds_since_the_reactants": "Mo49–Hf65, Mo49–N86, Mo50–Hf65, Mo50–N95, Mo61–Hf65 and Mo61–N77 formed"}, {"state": "the saddle", "is": "a saddle", "energy_eV": -2.88, "lengths_Å": {"C87–H91": 1.49, "H91–Mo53": 1.82, "C87–Mo53": 2.42}, "imaginary_wavenumber_per_cm": 1130, "bonded_neighbours_Å": {"Mo53": "H91 1.82, C87 2.42, 10 Mo at 2.68 to 3.18", "C87": "H92 1.09, H93 1.10, N86 1.45, Mo53 2.42", "H91": "Mo53 1.82"}, "bader_charges_e": {"Mo53": 0.17, "C87": 0.15, "H91": -0.17, "sum over the atoms from the gas": -0.77}, "work_function_eV": 3.08, "dipole_e_Å": 1.08, "other_bonds_since_the_reactants": "Mo49–Hf65, Mo49–N86, Mo50–Hf65, Mo50–N95, Mo52–H89, Mo61–Hf65 and Mo61–N77 formed"}, {"state": "the path's end", "is": "a minimum", "energy_eV": -4.06, "lengths_Å": {"C87–H91": 2.88, "H91–Mo53": 1.94, "C87–Mo53": 2.26}, "bonded_neighbours_Å": {"Mo53": "H91 1.94, C87 2.26, 10 Mo at 2.63 to 3.19", "C87": "H93 1.10, H92 1.12, N86 1.48, Mo53 2.26, Mo54 2.60", "H91": "Mo53 1.94, Mo56 1.99, Mo57 2.05"}, "bader_charges_e": {"Mo53": 0.36, "C87": -0.04, "H91": -0.49, "sum over the atoms from the gas": -1.33}, "work_function_eV": 3.11, "dipole_e_Å": 1.06, "other_bonds_since_the_reactants": "Mo49–Hf65, Mo49–N86, Mo50–Hf65, Mo50–N95, Mo54–C87, Mo56–H91, Mo57–H91, Mo61–Hf65 and 1 more formed"}], "vibrations_at_its_top": {"method": "r²SCAN+rVV10, harmonic, with imaginary wavenumbers written as negative", "moving_atoms": "C11H23HfMoN3", "zero_point_energy_less_the_reactants_eV": -0.14, "wavenumbers_per_cm": [3250, 3241, 3235, 3224, 3218, 3098, 3096, 3072, 3050, 3038, 3027, 2976, 2970, 2966, 2963, 2962, 2961, 2886, 2820, 2805, 2743, 2607, 1728, 1541, 1488, 1480, 1477, 1473, 1470, 1465, 1447, 1442, 1438, 1432, 1420, 1416, 1414, 1404, 1403, 1401, 1393, 1380, 1355, 1285, 1225, 1209, 1207, 1161, 1134, 1128, 1118, 1115, 1109, 1105, 1094, 1087, 1081, 1072, 1062, 1047, 1030, 1021, 1019, 995, 923, 919, 914, 909, 908, 862, 860, 821, 812, 799, 731, 657, 618, 614, 509, 503, 498, 472, 458, 455, 410, 406, 364, 360, 349, 328, 285, 277, 271, 259, 249, 247, 242, 234, 230, 219, 210, 202, 184, 183, 163, 160, 149, 144, 136, 128, 102, 98, 61, 57, 51, 43, -1137]}, "positions_Å": {"the saddle": "Mo49 3.57 5.14 12.73; Mo50 2.77 7.69 12.78; Mo52 4.52 2.52 12.55; Mo53 6.35 5.11 12.64; Mo61 0.94 5.10 12.81; Hf65 2.56 5.97 15.43; C66 1.61 5.72 17.83; C67 2.54 4.67 17.66; C68 3.82 5.25 17.61; C69 3.69 6.64 17.69; C70 2.31 6.94 17.84; H71 0.54 5.60 17.97; H72 2.31 3.61 17.63; H73 4.76 4.72 17.51; H74 4.50 7.35 17.70; H75 1.88 7.91 17.99; C76 -0.61 5.93 15.46; N77 0.55 5.13 15.07; C78 0.28 3.78 15.60; H79 -1.54 5.55 14.99; H80 -0.78 5.90 16.55; H81 -0.51 6.98 15.15; H82 1.08 3.08 15.35; H83 0.14 3.80 16.69; H84 -0.64 3.38 15.15; C85 4.11 3.25 15.24; N86 4.22 4.64 14.83; C87 5.61 5.04 14.94; H88 3.09 2.88 15.15; H89 4.80 2.57 14.67; H90 4.46 3.10 16.27; H91 6.37 4.06 14.12; H92 5.73 6.13 14.98; H93 6.11 4.62 15.82; C94 4.00 8.78 15.46; N95 2.76 8.13 15.02; C96 1.69 9.04 15.45; H97 3.98 8.99 16.53; H98 4.88 8.17 15.23; H99 4.12 9.75 14.95; H100 0.70 8.63 15.25; H101 1.76 10.01 14.91; H102 1.78 9.30 16.51", "the path's end": "Mo49 3.55 5.16 12.69; Mo50 2.72 7.76 12.76; Mo53 6.40 5.18 12.61; Mo54 5.45 7.64 12.65; Mo56 7.28 2.57 12.59; Mo57 9.08 5.13 12.59; Mo61 0.94 5.13 12.80; Hf65 2.52 6.13 15.42; C66 1.66 5.63 17.83; C67 2.81 4.83 17.62; C68 3.93 5.70 17.55; C69 3.46 7.02 17.69; C70 2.06 6.98 17.85; H71 0.66 5.26 17.97; H72 2.84 3.76 17.57; H73 4.96 5.42 17.42; H74 4.09 7.90 17.70; H75 1.40 7.82 18.03; C76 -0.62 5.60 15.53; N77 0.64 5.02 15.07; C78 0.64 3.62 15.53; H79 -1.48 5.11 15.03; H80 -0.78 5.45 16.60; H81 -0.69 6.66 15.30; H82 1.54 3.09 15.20; H83 0.58 3.56 16.63; H84 -0.22 3.08 15.12; C85 4.57 3.73 15.27; N86 4.27 5.06 14.76; C87 5.49 5.87 14.56; H88 3.66 3.14 15.37; H89 5.29 3.20 14.58; H90 5.10 3.75 16.23; H91 7.65 4.18 13.70; H92 5.25 6.95 14.78; H93 6.26 5.61 15.29; C94 3.64 9.16 15.47; N95 2.55 8.29 15.01; C96 1.32 8.98 15.41; H97 3.49 9.45 16.52; H98 4.62 8.71 15.36; H99 3.64 10.11 14.90; H100 0.42 8.40 15.16; H101 1.22 9.95 14.89; H102 1.32 9.20 16.48"}, "notes_on_the_results": {"doubts": ["In the saddle the molecule comes within 2.9 Å of its periodic image, so the values are those of a crowded layer."]}}, {"sort": "scission of its Hf–NMe₂ bond", "equation": "HfCp(NMe₂)₃ → Hf(C₅H₅)(NMe₂)₂* + NMe₂*", "reacting_bonds": {"where_the_path's_search_began": "with only the ligand brought to a Mo atom bonded to ten Mo", "bonds_to_break": ["Hf65–N77"], "pairs_that_the_search_drew_together": ["N77–Mo61"]}, "outcome": "One saddle was found on the path. The product has a lower form, which a learned potential found and DFT relaxed, and the way to it wasn't calculated. The reaction energy is that form's.", "doubts": ["Some of these results are doubtful; see the notes after them."], "values": [{"quantity": "barrier, from the bound molecule to the highest saddle", "eV": {"r²SCAN+rVV10": 0.53, "optB88-vdW": 0.63, "rev-vdW-DF2": 0.56, "RPBE": 0.66}, "agreement": "The slab's 3 methods with dispersion span 0.10 eV, or 19% of r²SCAN+rVV10's value."}, {"quantity": "energy of the highest saddle, from the reactants apart", "eV": {"r²SCAN+rVV10": -2.79, "optB88-vdW": -2.26, "rev-vdW-DF2": -2.34, "RPBE": 1.02}, "agreement": "The slab's 3 methods with dispersion agree on the sign, and span 0.53 eV, or 19% of r²SCAN+rVV10's value. RPBE, without dispersion, has the opposite sign to r²SCAN+rVV10."}, {"quantity": "reaction energy with all the products on the surface, from the reactants apart", "eV": {"r²SCAN+rVV10": -3.79, "optB88-vdW": -3.28, "rev-vdW-DF2": -3.31, "RPBE": 0.11}, "agreement": "The slab's 3 methods with dispersion agree on the sign, and span 0.51 eV, or 13% of r²SCAN+rVV10's value. RPBE, without dispersion, has the opposite sign to r²SCAN+rVV10."}], "states": [{"state": "the saddle", "is": "a saddle", "energy_eV": -2.79, "lengths_Å": {"Hf65–N77": 2.82, "N77–Mo61": 2.32}, "imaginary_wavenumber_per_cm": 65, "bonded_neighbours_Å": {"Mo61": "N77 2.32, 10 Mo at 2.64 to 3.17, Hf65 2.96", "Hf65": "N95 2.20, N86 2.22, N77 2.82, C68 2.58, C67 2.58, C69 2.60, C70 2.63, C66 2.63, Mo61 2.96, Mo49 3.00, Mo50 3.06", "N77": "C76 1.45, C78 1.48, Mo61 2.32, Mo57 2.34, Hf65 2.82"}, "bader_charges_e": {"Mo61": 0.02, "Hf65": 1.96, "N77": -1.2, "sum over the atoms from the gas": -0.65}, "work_function_eV": 2.93, "dipole_e_Å": 1.17, "other_bonds_since_the_reactants": "Mo49–Hf65, Mo49–N86, Mo50–Hf65, Mo50–N95, Mo57–C76, Mo57–N77 and Mo57–H79 formed"}, {"state": "the settled product", "bonded_neighbours_Å": {"Mo61": "10 Mo at 2.67 to 3.21, Hf65 2.90", "Hf65": "N86 2.14, N95 2.21, H92 2.34, C66 2.49, C70 2.50, C69 2.53, C67 2.53, C68 2.56, C87 2.70, Mo61 2.90, Mo49 3.00, Mo50 3.00, Mo62 3.62", "N77": "C78 1.47, C76 1.47, Mo57 2.21, Mo53 2.24"}, "bader_charges_e": {"Mo61": -0.26, "Hf65": 1.85, "N77": -1.17}, "work_function_eV": 3.05, "dipole_e_Å": 1.1}], "notes_on_the_results": {"doubts": ["In the saddle the molecule comes within 2.8 Å of its periodic image, so the values are those of a crowded layer."]}}, {"sort": "scission of its Hf–C₅H₅ bond", "equation": "HfCp(NMe₂)₃ → Hf(NMe₂)₃* + C₅H₅*", "reacting_bonds": {"where_the_path's_search_began": "with the molecule's Hf brought to a Mo atom bonded to ten Mo, and its C to a Mo atom bonded to ten Mo", "bonds_to_break": ["Hf65–C66", "Hf65–C67", "Hf65–C68", "Hf65–C69", "Hf65–C70"], "pairs_that_the_search_drew_together": ["Hf65–Mo49", "C69–Mo64"]}, "outcome": "One saddle was found on the path.", "doubts": ["Some of these results are doubtful; see the notes after them."], "values": [{"quantity": "barrier, from the bound molecule to the highest saddle", "eV": {"r²SCAN+rVV10": 0.87, "optB88-vdW": 0.9, "rev-vdW-DF2": 0.82, "RPBE": 0.8}, "agreement": "The slab's 3 methods with dispersion span 0.08 eV, or 9% of r²SCAN+rVV10's value."}, {"quantity": "energy of the highest saddle, from the reactants apart", "eV": {"r²SCAN+rVV10": -2.44, "optB88-vdW": -1.99, "rev-vdW-DF2": -2.07, "RPBE": 1.16}, "agreement": "The slab's 3 methods with dispersion agree on the sign, and span 0.45 eV, or 18% of r²SCAN+rVV10's value. RPBE, without dispersion, has the opposite sign to r²SCAN+rVV10."}, {"quantity": "reaction energy with all the products on the surface, from the reactants apart", "eV": {"r²SCAN+rVV10": -3.85, "optB88-vdW": -3.35, "rev-vdW-DF2": -3.46, "RPBE": -0.22}, "agreement": "The slab's 3 methods with dispersion agree on the sign, and span 0.50 eV, or 13% of r²SCAN+rVV10's value. RPBE, without dispersion, has the same sign as r²SCAN+rVV10."}], "notes": ["Where two minima follow each other on the path, the saddle between them wasn't located. They can differ in conformation or in bonding."], "states": [{"state": "the saddle", "is": "a saddle", "energy_eV": -2.45, "lengths_Å": {"Hf65–C66": 2.67, "Hf65–C67": 2.23, "Hf65–C68": 3.4, "Hf65–C69": 4.41, "Hf65–C70": 4.07, "Hf65–Mo49": 3.21, "C69–Mo64": 3.08}, "imaginary_wavenumber_per_cm": 36, "bonded_neighbours_Å": {"Mo49": "N77 2.21, 10 Mo at 2.70 to 3.18, Hf65 3.21", "Mo64": "C66 2.25, C70 2.32, 10 Mo at 2.66 to 3.23, Hf65 3.54", "Hf65": "N86 2.08, N77 2.23, N95 2.26, C67 2.23, C66 2.67, Mo61 2.91, Mo49 3.21, Mo64 3.54", "C66": "H71 1.09, C70 1.51, C67 1.51, Mo64 2.25, Hf65 2.67", "C67": "H72 1.10, C68 1.50, C66 1.51, Hf65 2.23", "C68": "H73 1.09, C69 1.49, C67 1.50, Mo60 2.22", "C69": "H74 1.10, C68 1.49, C70 1.52, Mo59 2.23, Mo60 2.37", "C70": "H75 1.11, C66 1.51, C69 1.52, Mo64 2.32, Mo59 2.53, Mo63 2.54"}, "bader_charges_e": {"Mo49": 0.24, "Mo64": 0.33, "Hf65": 2.19, "C66": -0.34, "C67": -0.36, "C68": -0.23, "C69": -0.38, "C70": -0.41, "sum over the atoms from the gas": -1.4}, "work_function_eV": 3.28, "dipole_e_Å": 0.95, "other_bonds_since_the_reactants": "Mo49–N77, Mo59–C69, Mo59–C70, Mo60–C68, Mo60–C69, Mo61–Hf65, Mo62–N95 and Mo63–C70 formed"}, {"state": "the path's end", "is": "a minimum", "energy_eV": -3.85, "lengths_Å": {"Hf65–C66": 5.31, "Hf65–C67": 4.1, "Hf65–C68": 4.94, "Hf65–C69": 6.31, "Hf65–C70": 6.48, "Hf65–Mo49": 3.13, "C69–Mo64": 4.15}, "bonded_neighbours_Å": {"Mo49": "N77 2.28, 10 Mo at 2.72 to 3.22, Hf65 3.13", "Mo64": "C67 2.39, C66 2.67, 10 Mo at 2.64 to 3.22", "Hf65": "N86 2.04, N95 2.19, N77 2.20, Mo61 2.70, Mo49 3.13, Mo62 3.15, Mo50 3.20", "C66": "H71 1.10, C70 1.46, C67 1.52, Mo59 2.39, Mo63 2.64, Mo64 2.67", "C67": "H72 1.09, C68 1.49, C66 1.52, Mo60 2.38, Mo64 2.39", "C68": "H73 1.08, C69 1.48, C67 1.49, Mo60 2.18", "C69": "H74 1.10, C70 1.45, C68 1.48, Mo59 2.37, Mo55 2.54", "C70": "H75 1.08, C69 1.45, C66 1.46, Mo59 2.17"}, "bader_charges_e": {"Mo49": 0.24, "Mo64": 0.19, "Hf65": 1.91, "C66": -0.33, "C67": -0.34, "C68": -0.23, "C69": -0.28, "C70": -0.2, "sum over the atoms from the gas": -1.27}, "work_function_eV": 3.15, "dipole_e_Å": 1.03, "other_bonds_since_the_reactants": "Mo49–N77, Mo50–Hf65, Mo55–C69, Mo59–C66, Mo59–C69, Mo59–C70, Mo60–C67, Mo60–C68 and 6 more formed"}], "notes_on_the_results": {"doubts": ["Hf65–C67 parted between intermediate 1 and the path's end, where no saddle was located, so the saddles given are those of other parts of the step.", "At the path's start Hf65–C68, Hf65–C69 and Hf65–C70 parted already. No saddle was located for that, and one may lie higher.", "In the saddle the molecule comes within 2.4 Å of its periodic image, so the values are those of a crowded layer."]}}], "rates": {"about": "Rates are by transition-state theory, from each named method's energies on r²SCAN+rVV10's structures, with a value for each temperature. The spread is the range of the methods' logarithms. rev-vdW-DF2 and optB88-vdW are close kin, so their agreement shows little. Gases are ideal, with their translation, rigid rotation, symmetry number and spin. Calculated vibrations are r²SCAN+rVV10's harmonic ones, of the whole molecule and of the surface's light atoms that it engages. A small imaginary one counts as real, and any under 50 cm⁻¹ is raised to that. Estimated vibrations come from a rule of ours, which turns a gas's rigid motions into soft vibrations and is fitted to calculated ones, so their prefactors are only typical ones. On 919 calculated states, most of them outside that fit, it misses the free energy's thermal part by 12% on average (about 13-fold in a rate at 280 °C), and by far more with bulky ligands, so it's shifted to match a like calculated state where there is one. Every site is taken to cover 0.2 nm², to match the calculated one, to ignore its neighbours and to trap each molecule that strikes it while it's empty. Desorption follows from that by detailed balance. “At once” marks a constant over kT/h, about 10¹³ s⁻¹, where this theory fails and no spread is given. A reaction's rate is how fast an unreacted site is converted for good, if that were its only reaction. A product can fall back until its by-product leaves, or until a further step uses it up, which is assumed to take a second. Only the time that a site spends unreacted is counted, so a rate can exceed that step's. An H atom that splits off an arriving molecule on a metal is assumed not to return. The rate includes the wait for a molecule, so it can't exceed the collisions, and methods that all reach that limit may still differ on the barrier. Tunnelling, other conformers and a weakly bound molecule's free gliding are left out, so the spread isn't the whole error. These are single steps on an ideal face, and not rates of growth.", "celsius": [150, 250, 350, 450], "gas_pressure_Pa": 10, "log10_collisions_with_a_site_per_second": [4.1, 4.1, 4.0, 4.0], "the_whole_molecule": {"vibrations": "calculated", "entropy_of_adsorption_J_per_mol_K_at_250_C_and_1_bar": -296, "desorption": {"log10_prefactor_per_second_at_250_C": 23.3, "arrhenius_activation_energy_eV_at_250_C": {"r²SCAN+rVV10": 3.31, "rev-vdW-DF2": 2.89, "optB88-vdW": 2.88}, "log10_rate_constant_per_second": {"r²SCAN+rVV10": [-16.1, -8.6, -3.5, 0.2], "rev-vdW-DF2": [-11.1, -4.5, 0.0, 3.2], "optB88-vdW": [-11.0, -4.4, 0.0, 3.2], "spread": [5.1, 4.2, 3.5, 3.0]}}, "log10_share_of_sites_taken_if_it_did_not_react": {"r²SCAN+rVV10": [0.0, 0.0, 0.0, 0.0], "rev-vdW-DF2": [0.0, 0.0, 0.0, -0.1], "optB88-vdW": [0.0, 0.0, 0.0, -0.1], "spread": [0.0, 0.0, 0.0, 0.1]}}, "reactions": [{"equation": "HfCp(NMe₂)₃ → C₁₁H₂₂HfN₃* + H*, by C–H scission", "vibrations": "calculated", "over_its_transition_state_from_the_bound_molecule": {"log10_prefactor_per_second_at_250_C": 13.0, "arrhenius_activation_energy_eV_at_250_C": {"r²SCAN+rVV10": 0.31, "rev-vdW-DF2": 0.27, "optB88-vdW": 0.34}, "log10_rate_constant_per_second": {"r²SCAN+rVV10": [9.2, 9.9, 10.4, 10.8], "rev-vdW-DF2": [9.7, 10.3, 10.8, 11.1], "optB88-vdW": [9.0, 9.7, 10.2, 10.6], "spread": [0.7, 0.6, 0.6, 0.5]}}, "log10_reverse_rate_constant_per_second": {"r²SCAN+rVV10": [-1.2, 1.6, 3.4, 4.8], "rev-vdW-DF2": [0.1, 2.6, 4.3, 5.5], "optB88-vdW": [0.2, 2.7, 4.4, 5.6], "spread": [1.4, 1.1, 1.0, 0.8]}, "log10_chance_that_a_colliding_molecule_reacts_before_it_leaves": {"r²SCAN+rVV10": [0.0, 0.0, 0.0, 0.0], "rev-vdW-DF2": [0.0, 0.0, 0.0, 0.0], "optB88-vdW": [0.0, 0.0, 0.0, 0.0], "spread": [0.0, 0.0, 0.0, 0.0]}, "log10_rate_per_site_per_second_if_it_were_the_only_reaction": {"r²SCAN+rVV10": [4.1, 4.1, 4.0, 4.0], "rev-vdW-DF2": [4.1, 4.1, 4.0, 4.0], "optB88-vdW": [4.1, 4.1, 4.0, 4.0], "spread": [0.0, 0.0, 0.0, 0.0]}}, {"equation": "HfCp(NMe₂)₃ → Hf(C₅H₅)(NMe₂)₂* + NMe₂*", "vibrations": "calculated and estimated", "over_its_transition_state_from_the_bound_molecule": {"log10_prefactor_per_second_at_250_C": 12.9, "log10_rate_constant_per_second": {"r²SCAN+rVV10": [7.1, 8.2, 8.9, 9.5], "rev-vdW-DF2": [6.7, 7.9, 8.7, 9.3], "optB88-vdW": [5.9, 7.2, 8.2, 8.8], "spread": [1.2, 1.0, 0.7, 0.7]}}, "log10_rate_per_site_per_second_if_it_were_the_only_reaction": {"r²SCAN+rVV10": [4.1, 4.1, 3.9, 3.6], "rev-vdW-DF2": [4.1, 4.0, 3.7, 3.3], "optB88-vdW": [4.1, 4.0, 3.6, 3.1], "spread": [0.0, 0.1, 0.3, 0.5]}}, {"equation": "HfCp(NMe₂)₃ → Hf(NMe₂)₃* + C₅H₅*", "vibrations": "calculated and estimated", "over_its_transition_state_from_the_bound_molecule": {"log10_prefactor_per_second_at_250_C": 13.0, "log10_rate_constant_per_second": {"r²SCAN+rVV10": [3.4, 5.2, 6.4, 7.4], "rev-vdW-DF2": [3.9, 5.6, 6.8, 7.7], "optB88-vdW": [3.0, 4.9, 6.2, 7.2], "spread": [0.9, 0.7, 0.6, 0.5]}}, "log10_rate_per_site_per_second_if_it_were_the_only_reaction": {"r²SCAN+rVV10": [3.3, 4.0, 4.0, 3.8], "rev-vdW-DF2": [3.7, 4.1, 4.0, 3.9], "optB88-vdW": [3.0, 4.0, 3.9, 3.5], "spread": [0.7, 0.1, 0.1, 0.4]}}]}, "run_times": ["placing of the adsorbate's starts, by geometry alone: 7 s on 4 vCPUs (AMD EPYC).", "relaxations with a learned potential, and not DFT, 2 runs (102 atoms): 1 to 44 s each on one shared H100.", "anneals by molecular dynamics, and relaxations with a learned potential, and not DFT, 4 runs (102 atoms): 29 to 63 s each on one shared H100.", "search for poses with the learned potential PET-MAD-S 1.6.0 and D3 (102 atoms): 1,370 s on 16 vCPUs (AMD EPYC).", "r²SCAN+rVV10 relaxation, with the learned potential PET-MAD choosing the steps, 10 runs (64 to 102 atoms): 118 to 542 s each on 16 vCPUs (AMD EPYC, Intel Xeon).", "r²SCAN+rVV10 single point, with a search for lower electronic states, 15 runs (64 to 102 atoms): 643 to 1,048 s each on 16 vCPUs (AMD EPYC, Intel Xeon).", "r²SCAN+rVV10 relaxation of a molecule in the DFT code, with the learned potential PET-MAD choosing the steps (38 atoms): 99 s on 16 vCPUs (AMD EPYC).", "r²SCAN+rVV10 single point of a molecule in the DFT code, with a search for lower electronic states (38 atoms): 65 s on 16 vCPUs (AMD EPYC).", "search for the step's paths with the learned potential PET-MAD and D3(BJ), 3 runs (102 atoms): 2,794 to 9,286 s each on 16 vCPUs (AMD EPYC).", "r²SCAN+rVV10 search for saddles and their ends in the DFT code, with the learned potential PET-MAD choosing the steps, 3 runs (102 atoms): 1,946 to 3,378 s each on 16 vCPUs (AMD EPYC).", "rev-vdW-DF2 single point, with a search for lower electronic states, 3 runs (64 to 102 atoms): 342 to 491 s each on 16 vCPUs (AMD EPYC).", "optB88-vdW single point, with a search for lower electronic states, 3 runs (64 to 102 atoms): 237 to 520 s each on 16 vCPUs (AMD EPYC, Intel Xeon).", "RPBE single point, with a search for lower electronic states, 3 runs (64 to 102 atoms): 231 to 531 s each on 16 vCPUs (AMD EPYC).", "rev-vdW-DF2 single point of a molecule in the DFT code, with a search for lower electronic states (38 atoms): 35 s on 16 vCPUs (AMD EPYC).", "optB88-vdW single point of a molecule in the DFT code, with a search for lower electronic states (38 atoms): 25 s on 16 vCPUs (AMD EPYC).", "RPBE single point of a molecule in the DFT code, with a search for lower electronic states (38 atoms): 15 s on 16 vCPUs (AMD EPYC).", "rev-vdW-DF2 single points on 3 structures in the DFT code, with a search for lower electronic states, 3 runs (102 atoms): 1,196 to 1,301 s each on 16 vCPUs (AMD EPYC).", "optB88-vdW single points on 3 structures in the DFT code, with a search for lower electronic states, 3 runs (102 atoms): 1,283 to 1,481 s each on 16 vCPUs (AMD EPYC).", "RPBE single points on 3 structures in the DFT code, with a search for lower electronic states, 3 runs (102 atoms): 1,281 to 1,524 s each on 16 vCPUs (AMD EPYC).", "r²SCAN+rVV10 search for saddles and their ends in the DFT code, with the learned potential PET-MAD choosing the steps, 2 runs (102 atoms): 609 to 853 s each on one H200.", "r²SCAN+rVV10 force constants by finite differences in the DFT code, 14 runs (38 to 102 atoms): 392 to 5,345 s each on 16 vCPUs (AMD EPYC, Intel Xeon)."]}